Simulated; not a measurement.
{"formula": "SrWON2", "space_group": "P1", "property": "infrared spectrum", "method": {"name": "r²SCAN, from the harmonic vibrations at Γ and the Born charges", "program": "dft", "known_error": "In our tests of r²SCAN on 200 measured infrared and Raman lines of 41 crystals, half of the frequencies were within 1.6% and nine in ten within 7%, soft ones worst, but no intensity was compared with a measurement."}, "notes": ["By symmetry, the optical modes are 57A, seen in both Raman and infrared spectra.", "Only a few kinds of bond are examined in naming a mode's motion, so it may also stretch others.", "The lines are at their harmonic, transverse frequencies. Stability away from Γ wasn't calculated. Intensities are areas, averaged over directions and for a mole of the formula as it's written. A relative one has the largest as 100. Only the main shares of the kinetic energy are given.", "The values leave out spin–orbit coupling."], "structure": {"cell": {"a": 5.613, "b": 5.664, "c": 9.802, "alpha": 74.53, "beta": 73.71, "gamma": 60.72}, "sites": [["Sr", "1a", 0, 0, 0], ["Sr", "1a", 0.2345, 0.2729, 0.2445], ["Sr", "1a", 0.4874, 0.5349, 0.4836], ["Sr", "1a", 0.7432, 0.7678, 0.7451], ["W", "1a", 0.1028, 0.1576, 0.6115], ["W", "1a", 0.386, 0.3946, 0.8575], ["W", "1a", 0.6352, 0.6164, 0.1075], ["W", "1a", 0.8409, 0.9211, 0.3731], ["O", "1a", 0.2469, 0.7507, 0.2658], ["O", "1a", 0.2693, 0.1867, 0.7797], ["O", "1a", 0.4949, 0.0039, 0.036], ["O", "1a", 0.773, 0.7159, 0.2675], ["N", "1a", 0.0091, 0.5044, 0.5214], ["N", "1a", 0.2609, 0.7146, 0.7431], ["N", "1a", 0.4762, 0.5272, 0.0013], ["N", "1a", 0.5114, 1.0057, 0.5053], ["N", "1a", 0.7396, 0.2472, 0.2466], ["N", "1a", 0.7596, 0.2258, 0.7665], ["N", "1a", 0.9836, 0.507, 1.0007], ["N", "1a", 0.9972, 0.029, 0.4967]], "relaxed_in": "r²SCAN", "starting_structure": "a calculated one from the Open Quantum Materials Database"}, "values": {"infrared_active_lines": 57, "strongest_line_cm-1": 743, "its_intensity_km_per_mol": 1868, "total_intensity_km_per_mol": 12018, "highest_polar_longitudinal_frequency_cm-1": 1054, "lines": [{"frequency_cm-1": 63, "symmetry": "A", "relative_intensity": 3, "raman_active": true, "kinetic_energy": "Sr 38%, O 27%, W 18%"}, {"frequency_cm-1": 80, "symmetry": "A", "relative_intensity": 0, "raman_active": true, "kinetic_energy": "W 46%, Sr 41%"}, {"frequency_cm-1": 93, "symmetry": "A", "relative_intensity": 0, "raman_active": true, "kinetic_energy": "Sr 51%, W 34%"}, {"frequency_cm-1": 98, "symmetry": "A", "relative_intensity": 2, "raman_active": true, "kinetic_energy": "W 41%, Sr 32%, N 16%"}, {"frequency_cm-1": 103, "symmetry": "A", "relative_intensity": 5, "raman_active": true, "kinetic_energy": "Sr 41%, W 37%"}, {"frequency_cm-1": 110, "symmetry": "A", "relative_intensity": 3, "raman_active": true, "kinetic_energy": "O 30%, N 26%, W 24%"}, {"frequency_cm-1": 120, "symmetry": "A", "relative_intensity": 2, "raman_active": true, "kinetic_energy": "Sr 70%, W 25%"}, {"frequency_cm-1": 127, "symmetry": "A", "relative_intensity": 0, "raman_active": true, "kinetic_energy": "Sr 80%"}, {"frequency_cm-1": 134, "symmetry": "A", "relative_intensity": 2, "raman_active": true, "kinetic_energy": "Sr 55%, W 18%, N 15%"}, {"frequency_cm-1": 140, "symmetry": "A", "relative_intensity": 2, "raman_active": true, "kinetic_energy": "Sr 72%"}, {"frequency_cm-1": 141, "symmetry": "A", "relative_intensity": 1, "raman_active": true, "kinetic_energy": "Sr 57%, W 24%, N 15%"}, {"frequency_cm-1": 145, "symmetry": "A", "relative_intensity": 1, "raman_active": true, "kinetic_energy": "Sr 79%"}, {"frequency_cm-1": 151, "symmetry": "A", "relative_intensity": 2, "raman_active": true, "kinetic_energy": "Sr 63%, W 27%"}, {"frequency_cm-1": 152, "symmetry": "A", "relative_intensity": 0, "raman_active": true, "kinetic_energy": "Sr 80%"}, {"frequency_cm-1": 155, "symmetry": "A", "relative_intensity": 3, "raman_active": true, "kinetic_energy": "Sr 53%, W 26%"}, {"frequency_cm-1": 157, "symmetry": "A", "relative_intensity": 0, "raman_active": true, "kinetic_energy": "Sr 71%, W 21%"}, {"frequency_cm-1": 162, "symmetry": "A", "relative_intensity": 2, "raman_active": true, "kinetic_energy": "Sr 65%, W 19%"}, {"frequency_cm-1": 168, "symmetry": "A", "relative_intensity": 14, "raman_active": true, "kinetic_energy": "Sr 54%, W 29%"}, {"frequency_cm-1": 172, "symmetry": "A", "relative_intensity": 1, "raman_active": true, "kinetic_energy": "Sr 39%, W 30%, N 16%"}, {"frequency_cm-1": 184, "symmetry": "A", "relative_intensity": 3, "raman_active": true, "kinetic_energy": "W 68%, Sr 16%"}, {"frequency_cm-1": 193, "symmetry": "A", "relative_intensity": 6, "raman_active": true, "kinetic_energy": "W 62%, O 19%"}, {"frequency_cm-1": 202, "symmetry": "A", "relative_intensity": 10, "raman_active": true, "kinetic_energy": "W 64%, O 16%"}, {"frequency_cm-1": 211, "symmetry": "A", "relative_intensity": 23, "raman_active": true, "kinetic_energy": "W 54%, O 22%, N 20%"}, {"frequency_cm-1": 223, "symmetry": "A", "relative_intensity": 12, "raman_active": true, "kinetic_energy": "O 40%, W 33%, N 24%"}, {"frequency_cm-1": 238, "symmetry": "A", "relative_intensity": 2, "raman_active": true, "kinetic_energy": "W 58%, N 23%, O 17%"}, {"frequency_cm-1": 243, "symmetry": "A", "relative_intensity": 17, "raman_active": true, "kinetic_energy": "W 48%, N 26%, O 25%"}, {"frequency_cm-1": 262, "symmetry": "A", "relative_intensity": 25, "raman_active": true, "kinetic_energy": "N 42%, O 40%, W 17%"}, {"frequency_cm-1": 270, "symmetry": "A", "relative_intensity": 45, "raman_active": true, "kinetic_energy": "O 52%, N 29%, W 18%"}, {"frequency_cm-1": 278, "symmetry": "A", "relative_intensity": 31, "raman_active": true, "kinetic_energy": "N 46%, O 33%, W 20%"}, {"frequency_cm-1": 280, "symmetry": "A", "relative_intensity": 38, "raman_active": true, "kinetic_energy": "N 54%, O 29%, W 16%"}, {"frequency_cm-1": 303, "symmetry": "A", "relative_intensity": 9, "raman_active": true, "kinetic_energy": "N 78%"}, {"frequency_cm-1": 316, "symmetry": "A", "relative_intensity": 5, "raman_active": true, "kinetic_energy": "N 60%, O 29%"}, {"frequency_cm-1": 327, "symmetry": "A", "relative_intensity": 0, "raman_active": true, "kinetic_energy": "N 51%, O 36%"}, {"frequency_cm-1": 337, "symmetry": "A", "relative_intensity": 11, "raman_active": true, "kinetic_energy": "N 53%, O 42%"}, {"frequency_cm-1": 341, "symmetry": "A", "relative_intensity": 33, "raman_active": true, "kinetic_energy": "N 62%, O 29%"}, {"frequency_cm-1": 355, "symmetry": "A", "relative_intensity": 23, "raman_active": true, "kinetic_energy": "N 67%, O 27%"}, {"frequency_cm-1": 405, "symmetry": "A", "relative_intensity": 2, "raman_active": true, "kinetic_energy": "N 53%, O 45%"}, {"frequency_cm-1": 416, "symmetry": "A", "relative_intensity": 3, "raman_active": true, "kinetic_energy": "O 54%, N 43%"}, {"frequency_cm-1": 434, "symmetry": "A", "relative_intensity": 2, "raman_active": true, "kinetic_energy": "N 75%, O 23%"}, {"frequency_cm-1": 447, "symmetry": "A", "relative_intensity": 1, "raman_active": true, "kinetic_energy": "N 58%, O 39%"}, {"frequency_cm-1": 472, "symmetry": "A", "relative_intensity": 0, "raman_active": true, "kinetic_energy": "N 68%, O 28%"}, {"frequency_cm-1": 484, "symmetry": "A", "relative_intensity": 4, "raman_active": true, "kinetic_energy": "N 80%, O 19%"}, {"frequency_cm-1": 493, "symmetry": "A", "relative_intensity": 3, "raman_active": true, "kinetic_energy": "N 76%, O 22%"}, {"frequency_cm-1": 503, "symmetry": "A", "relative_intensity": 0, "raman_active": true, "kinetic_energy": "N 85%"}, {"frequency_cm-1": 512, "symmetry": "A", "relative_intensity": 0, "raman_active": true, "kinetic_energy": "N 92%"}, {"frequency_cm-1": 521, "symmetry": "A", "relative_intensity": 0, "raman_active": true, "kinetic_energy": "O 53%, N 44%"}, {"frequency_cm-1": 552, "symmetry": "A", "relative_intensity": 5, "raman_active": true, "kinetic_energy": "O 64%, N 34%"}, {"frequency_cm-1": 577, "symmetry": "A", "relative_intensity": 1, "raman_active": true, "kinetic_energy": "O 78%, N 18%"}, {"frequency_cm-1": 588, "symmetry": "A", "relative_intensity": 26, "raman_active": true, "kinetic_energy": "O 67%, N 31%"}, {"frequency_cm-1": 732, "symmetry": "A", "relative_intensity": 58, "raman_active": true, "kinetic_energy": "N 94%", "motion": "stretches W–N"}, {"frequency_cm-1": 743, "symmetry": "A", "relative_intensity": 100, "raman_active": true, "kinetic_energy": "N 94%", "motion": "stretches W–N"}, {"frequency_cm-1": 756, "symmetry": "A", "relative_intensity": 17, "raman_active": true, "kinetic_energy": "N 95%", "motion": "stretches W–N"}, {"frequency_cm-1": 811, "symmetry": "A", "relative_intensity": 12, "raman_active": true, "kinetic_energy": "N 92%", "motion": "stretches W–N"}, {"frequency_cm-1": 827, "symmetry": "A", "relative_intensity": 54, "raman_active": true, "kinetic_energy": "N 93%", "motion": "stretches W–N"}, {"frequency_cm-1": 964, "symmetry": "A", "relative_intensity": 3, "raman_active": true, "kinetic_energy": "N 90%", "motion": "stretches W–N"}, {"frequency_cm-1": 1011, "symmetry": "A", "relative_intensity": 2, "raman_active": true, "kinetic_energy": "N 95%", "motion": "stretches W–N"}, {"frequency_cm-1": 1048, "symmetry": "A", "relative_intensity": 4, "raman_active": true, "kinetic_energy": "N 94%", "motion": "stretches W–N"}]}, "ground_state": {"method": "r²SCAN", "program": "dft", "energy_above_hull_meV_per_atom": 0, "magnetic_order": "none"}, "notes_on_the_results": {"notes": ["The Born charges, as means over directions and each element's atoms, are 2.54 for Sr, 8.04 for W, −3.20 for O and −3.69 for N. A line's dipole needn't follow from the mean Born charges, since their principal values run from 5.38 to 9.92 for W, from −6.17 to −1.74 for O and from −8.04 to −1.63 for N.", "The remaining notes are on the crystal's structure and ground state.", "At its size, the gap in r²SCAN is typically 20 to 40% too narrow, by our tests, and can be under half the real one."]}, "run_times": {"this_property": ["r²SCAN DFPT Γ-point phonons, permittivity and Born charges with their ground state (20 atoms, 108 k-points, further k-points of its own for the field's response): 4.7 min on 16 vCPUs (AMD EPYC)."]}}